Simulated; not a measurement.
{"material": "amorphous Ta₅₁Te₄₉ oxide", "family": "optical oxide films and glasses", "design": {"base": "Ta", "second": "Te", "second_percent": 49, "third": null, "third_percent": 0, "fourth": null, "fourth_percent": 0}, "nominal_atomic_percent": {"O": 69.28, "Ta": 15.67, "Te": 15.05}, "method": "One cell of this glass, which learned potentials quenched from the melt and DFT then relaxed. One cell's values scatter about the glass's. Springs kept the hot anions from pairing. So fast a quench leaves more disorder than a real glass has, and the composition may really crystallise or unmix. VASP then calculated the cells in r²SCAN+rVV10 at one k-point, without spin. A learned potential proposes how the ions follow a strain or a field, and directions in which it slides are pinned. That can leave one cell's modulus a fifth too high. The moduli are Voigt's averages, an upper bound. Neighbours are counted within 1.32 times the cation's usual distance to its three nearest anions, and their means are over the cations. The mean bond length averages each kind of bond's median. The formation energy is from the elements' crystals and molecules, with no correction. The electrons' responses are plain r²SCAN's. The spectrum is of independent electrons on a finer mesh, with the empty bands raised by HSE06's shift. Tauc's line is fitted where α is 30,000 to 200,000 per cm, and no gap is given where it ends well below the cells' lowest transitions. The index is at 633 nm, from ε∞ in a finite field, with that spectrum's dispersion.", "check_against_measurements": {"summary": "Against measurements on dense films and bulk glasses of oxides and oxynitrides, this method's mean error, and its root-mean-square error in a change, were: density 1% low and 5% (45 cases); Young's modulus 18% low and 21% (29 cases); index 1% high and 3% (34 cases); dielectric constant κ 3% low and 37% (76 cases); Tauc gap 13% low and 23% (31 cases, and 1 with no value). Over amorphous materials of all sorts, they were 1% high and 2% for 50 bond lengths, and 1% high and 13% for 53 coordination numbers. No formation energy or thermal conductivity was compared.", "properties": {"density": {"bar": "met", "least_change_taken_as_resolved": "12%"}, "Young's modulus": {"bar": "missed, with an error in a change of 21% (23% among films), against a bar of 11% and 64% for predicting no change", "least_change_taken_as_resolved": "26%"}, "refractive index": {"bar": "missed, with an error in a change of 4.1% among films, against a bar of 3.5% and 19% for predicting no change", "least_change_taken_as_resolved": "7%"}, "dielectric constant κ": {"bar": "missed, with an error in a change of 37% (45% among films), against a bar of 15% and 90% for predicting no change", "least_change_taken_as_resolved": "57%"}, "Tauc gap": {"bar": "missed, with an error in a change of 23%, against a bar of 9% and 39% for predicting no change", "least_change_taken_as_resolved": "26%"}, "mean bond length": {"bar": "missed, with an error in a change of 2.7% among films, against a bar of 2% and 22% for predicting no change", "least_change_taken_as_resolved": "4%"}, "mean coordination number": {"bar": "missed, with an error in a change of 13% (15% among films), against a bar of 10% and 69% for predicting no change", "least_change_taken_as_resolved": "17%"}}}, "atoms_in_the_cell": {"O": 70, "Ta": 16, "Te": 15}, "density_g_per_cm3": 6.406, "youngs_modulus_gpa": 48.267, "mean_coordination": 4.742, "mean_bond_length_angstrom": 1.963, "formation_energy_ev_per_atom": -2.143, "bulk_modulus_gpa": 31.518, "shear_modulus_gpa": 19.388, "failures": [], "structure_from_the_learned_potential": {"cubic_cell_side_angstrom": 11.466, "positions_angstrom": {"O": [[3.927, 8.374, 1.372], [7.275, 9.146, 5.106], [0.43, 2.067, 9.149], [2.676, 4.451, 9.362], [3.152, 6.669, 10.648], [2.385, 7.347, 8.375], [7.179, 7.765, 7.397], [2.349, 7.925, 5.433], [6.511, 10.326, 7.482], [8.959, 11.272, 6.307], [5.301, 7.109, 5.601], [1.379, 5.23, 5.286], [9.353, 10.897, 0.721], [8.905, 6.547, 4.994], [3.466, 3.783, 0.467], [2.814, 1.619, 10.668], [3.388, 0.742, 6.027], [6.684, 1.538, 6.506], [0.217, 1.391, 0.07], [7.991, 0.909, 8.798], [9.715, 6.768, 8.417], [6.945, 2.635, 4.153], [1.932, 3.317, 3.061], [5.37, 4.352, 9.883], [3.736, 5.932, 2.356], [5.363, 1.691, 9.784], [9.33, 2.067, 10.857], [11.317, 7.182, 6.295], [4.475, 8.665, 7.783], [3.49, 5.616, 6.728], [3.022, 10.83, 0.936], [9.979, 3.991, 9.089], [6.881, 0.124, 4.2], [1.401, 0.356, 4.421], [8.281, 8.363, 9.909], [10.97, 8.293, 1.012], [5.868, 4.066, 6.797], [0.626, 5.542, 8.074], [5.725, 6.905, 9.527], [5.257, 0.543, 0.741], [8.212, 1.733, 1.884], [1.589, 7.639, 2.606], [5.159, 3.187, 2.505], [3.795, 4.235, 4.489], [5.554, 9.97, 2.594], [11.458, 5.41, 2.794], [4.227, 9.384, 10.462], [0.528, 10.494, 1.821], [8.909, 4.077, 3.217], [2.429, 11.464, 8.514], [7.164, 5.123, 1.759], [9.298, 6.818, 2.273], [0.641, 7.594, 10.39], [6.432, 5.205, 4.268], [2.847, 10.12, 3.447], [0.48, 4.741, 10.77], [6.892, 7.75, 3.102], [11.351, 3.253, 4.699], [7.718, 5.612, 10.467], [3.662, 2.455, 8.112], [6.52, 7.534, 0.489], [6.686, 10.065, 11.443], [10.561, 3.518, 0.994], [6.555, 2.998, 0.429], [0.635, 10.387, 10.423], [8.024, 5.117, 7.777], [4.495, 9.881, 5.408], [10.768, 1.63, 2.694], [8.739, 2.99, 6.554], [10.638, 8.475, 4.024]], "Ta": [[1.387, 0.711, 10.023], [3.887, 3.242, 10.01], [7.126, 3.228, 2.382], [7.762, 6.199, 3.335], [4.77, 10.101, 0.787], [9.887, 1.108, 1.028], [4.067, 7.849, 9.421], [5.016, 5.193, 5.618], [10.682, 3.604, 2.893], [11.095, 7.256, 2.597], [3.582, 4.077, 2.302], [7.8, 6.765, 8.816], [5.748, 8.819, 6.356], [1.868, 6.62, 6.578], [1.503, 5.998, 9.796], [10.901, 3.114, 10.528]], "Te": [[1.866, 0.161, 2.461], [7.256, 3.011, 7.734], [10.134, 5.081, 7.538], [6.659, 1.261, 11.11], [2.57, 10.503, 5.384], [8.111, 1.409, 5.147], [4.128, 0.667, 7.817], [6.047, 5.682, 11.319], [3.427, 7.768, 3.06], [8.289, 10.739, 7.997], [1.778, 3.405, 5.038], [1.117, 9.028, 0.21], [9.796, 8.062, 5.695], [8.001, 8.735, 0.273], [7.276, 9.922, 3.376]]}}, "structure_relaxed_by_dft": {"cubic_cell_side_angstrom": 11.541, "positions_angstrom": {"O": [[3.958, 8.464, 1.396], [7.268, 9.231, 5.152], [0.427, 2.042, 9.239], [2.715, 4.493, 9.401], [3.176, 6.71, 10.722], [2.418, 7.337, 8.431], [7.173, 7.806, 7.488], [2.344, 7.969, 5.508], [6.521, 10.381, 7.544], [8.91, 11.398, 6.377], [5.326, 7.163, 5.647], [1.404, 5.262, 5.301], [9.401, 10.971, 0.744], [8.983, 6.602, 5.006], [3.511, 3.834, 0.449], [2.823, 1.669, 10.76], [3.379, 0.701, 6.142], [6.666, 1.582, 6.511], [0.22, 1.4, 0.092], [7.921, 0.923, 8.838], [9.775, 6.788, 8.485], [6.965, 2.659, 4.145], [1.978, 3.365, 3.047], [5.408, 4.383, 9.99], [3.752, 6.024, 2.313], [5.384, 1.728, 9.913], [9.394, 2.072, 10.949], [11.381, 7.198, 6.337], [4.485, 8.708, 7.847], [3.516, 5.642, 6.743], [3.059, 10.904, 0.912], [10.058, 4.003, 9.145], [6.84, 0.124, 4.272], [1.492, 0.36, 4.446], [8.344, 8.393, 9.988], [11.053, 8.357, 0.995], [5.892, 4.111, 6.827], [0.615, 5.582, 8.127], [5.76, 6.942, 9.614], [5.337, 0.534, 0.766], [8.291, 1.741, 1.922], [1.609, 7.677, 2.593], [5.225, 3.323, 2.482], [3.822, 4.337, 4.463], [5.621, 10.025, 2.589], [0.009, 5.432, 2.78], [4.254, 9.428, 10.547], [0.557, 10.564, 1.859], [8.976, 4.101, 3.223], [2.459, 11.529, 8.637], [7.235, 5.165, 1.767], [9.377, 6.845, 2.267], [0.676, 7.631, 10.46], [6.492, 5.275, 4.302], [2.876, 10.164, 3.474], [0.494, 4.744, 10.804], [6.998, 7.817, 3.125], [11.483, 3.296, 4.679], [7.747, 5.649, 10.538], [3.7, 2.444, 8.193], [6.584, 7.559, 0.505], [6.71, 10.078, 11.475], [10.642, 3.554, 0.988], [6.636, 2.996, 0.443], [0.644, 10.452, 10.529], [8.082, 5.149, 7.85], [4.498, 9.935, 5.458], [10.852, 1.657, 2.701], [8.715, 3.021, 6.545], [10.768, 8.464, 4.037]], "Ta": [[1.405, 0.712, 10.142], [3.913, 3.27, 10.089], [7.204, 3.261, 2.38], [7.834, 6.247, 3.351], [4.809, 10.172, 0.785], [9.954, 1.107, 1.045], [4.095, 7.888, 9.497], [5.053, 5.249, 5.636], [10.755, 3.623, 2.887], [11.178, 7.275, 2.569], [3.623, 4.159, 2.294], [7.841, 6.792, 8.888], [5.765, 8.871, 6.423], [1.877, 6.638, 6.626], [1.53, 6.016, 9.847], [10.973, 3.115, 10.597]], "Te": [[1.912, 0.122, 2.484], [7.263, 3.031, 7.736], [10.191, 5.113, 7.623], [6.7, 1.273, 11.184], [2.597, 10.554, 5.417], [8.085, 1.424, 5.162], [4.127, 0.652, 7.913], [6.089, 5.717, 11.401], [3.435, 7.822, 3.055], [8.281, 10.834, 8.057], [1.819, 3.456, 5.012], [1.12, 9.06, 0.196], [9.906, 8.093, 5.692], [8.031, 8.775, 0.262], [7.304, 10.027, 3.441]]}}, "run_times": ["melt and quench on the learned potential PET-MAD-S 1.6 (with VASP's single points, to correct its pressure), 6 runs (101 to 104 atoms): 7,932 to 11,819 s each on 4 vCPUs (AMD EPYC, Intel Xeon).", "r²SCAN+rVV10 relaxation in VASP, 6 runs (101 to 104 atoms): 480 to 1,740 s each on 16 vCPUs (AMD EPYC, Intel Xeon).", "r²SCAN response to a field in VASP, 4 runs (101 to 104 atoms): 2,056 to 3,101 s each on 16 vCPUs (AMD EPYC).", "r²SCAN+rVV10 force constants in VASP, 4 runs (101 to 104 atoms): 688 to 1,068 s each on 16 vCPUs (AMD EPYC).", "r²SCAN+rVV10 elastic constants in VASP, 6 runs (101 to 104 atoms): 789 to 1,578 s each on 16 vCPUs (AMD EPYC).", "HSE06 levels in VASP, 4 runs (101 to 104 atoms): 231 to 328 s each on 16 vCPUs (AMD EPYC, Intel Xeon).", "r²SCAN optical spectrum in VASP, 4 runs (101 to 104 atoms): 528 to 1,117 s each on 16 vCPUs (AMD EPYC, Intel Xeon)."]}